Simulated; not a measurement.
{"formula": "K3TaI2Cl6", "space_group": "C2/m", "property": "Bader charges", "method": {"name": "r²SCAN+rVV10, with Bader's analysis of the density", "program": "our DFT code", "known_error": "In our tests on over 100 crystals, our DFT code's and VASP's mean charges of an element differed by 0.01 e in the median, and by about 0.3 e at most, in perchlorates, where our DFT code's match a calculation with all the electrons."}, "notes": ["A Bader charge is not an oxidation state: in a salt it's usually smaller, and in an alloy it also counts how the atoms share the space.", "Our own script averages the atoms' charges, and gives any maximum of the density on a bond between two like atoms of a non-metal or metalloid to those atoms.", "The values leave out spin–orbit coupling.", "The remaining notes are on the crystal's structure and ground state.", "The gap of a halide in r²SCAN+rVV10 is typically 25 to 35% too narrow, by our tests.", "With spin–orbit coupling a gap in r²SCAN+rVV10 is usually too narrow, so it needn't be nearer the real one than the gap without."], "values": {"mean_charges_e": {"K": 0.86, "Ta": 2.62, "I": -0.79, "Cl": -0.6}, "mean_basin_volumes_Å3": {"K": 23.3, "Ta": 10.7, "I": 60.9, "Cl": 31.6}}, "structure": {"cell": {"a": 16.877, "b": 8.636, "c": 5.598, "beta": 89.61}, "sites": [["K", "2a", 0, 0, 0], ["K", "4f", 0.25, 0.25, 0.5], ["Ta", "2d", 0, 0.5, 0.5], ["I", "4i", 0.1968, 0, 0.0549], ["Cl", "4i", 0.3887, 0, 0.7519], ["Cl", "8j", 0.0617, 0.3055, 0.7311]], "relaxed_in": "r²SCAN+rVV10", "starting_structure": "a calculated one from the Alexandria database"}, "ground_state": {"method": "r²SCAN+rVV10", "program": "our DFT code", "energy_above_hull_meV_per_atom": 60, "magnetic_order": "none"}, "notes_on_the_results": {"notes": ["The basins leave out 4% of the cell, where the density is under 0.001 electrons per bohr³."]}, "run_times": {"this_property": ["Our DFT code, r²SCAN+rVV10 single point with Bader charges (12 atoms, 120 k-points): 29 s on 16 vCPUs (Intel Xeon)."]}}